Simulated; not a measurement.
{"material": "amorphous Fe₈₆Hf₈C₆", "nominal_atomic_percent": {"C": 6.0, "Fe": 86.0, "Hf": 8.0}, "how_its_cells_were_made": "The learned potential PET-OMat-S 1.0 cooled 4 melts of about 100 atoms (starting temperature 3500 to 4000 K) at 98 to 110 K/ps, with its pressure corrected to DFT's, to 45% of their starting temperature, and then to 300 K in a few ps. VASP, in r²SCAN at one k-point, with collinear spin from a ferromagnetic start, then relaxed each glass's atoms and volume at 0 K. So fast a quench leaves more disorder than a real glass has, and the composition may really crystallise or unmix.", "cell": "Number 3 of 3. One cell's values scatter about the glass's.", "atoms_in_the_cell": {"C": 6, "Fe": 86, "Hf": 8}, "structure": {"method": "A learned potential's quench, relaxed in r²SCAN by VASP.", "cubic_cell_side_angstrom": 10.745, "positions_angstrom": {"C": [[2.48, 2.17, 0.97], [2.48, 1.21, 8.49], [8.37, 1.85, 9.92], [1.72, 6.19, 8.61], [2.92, 7.73, 2.73], [8.42, 8.09, 7.63]], "Fe": [[5.29, 6.74, 10.16], [5.76, 5.98, 2.24], [9.59, 2.11, 7.98], [3.94, 6.94, 4.08], [10.18, 6.12, 4.87], [8.89, 1.34, 3.21], [1.29, 10.62, 3.14], [1.9, 8.38, 8.46], [8.71, 2.57, 5.44], [0.08, 5.07, 8.8], [8.09, 4.87, 1.22], [5.08, 10.38, 5.95], [1.63, 6.26, 2.79], [6.25, 6.07, 7.43], [0.43, 2.26, 1.87], [6.89, 1.09, 4.45], [5.39, 10.17, 3.53], [7.91, 5.92, 3.43], [10.08, 7.95, 8.75], [6.73, 2.15, 8.83], [10.44, 8.45, 1.94], [3.53, 6.55, 7.85], [10.0, 6.16, 2.31], [2.07, 8.94, 1.6], [4.69, 2.04, 4.34], [3.05, 5.1, 9.79], [3.19, 9.31, 3.99], [8.84, 8.94, 0.18], [0.67, 0.06, 8.46], [9.03, 6.09, 7.58], [7.1, 5.21, 9.73], [6.72, 2.85, 0.34], [9.51, 0.45, 6.19], [4.65, 8.57, 8.3], [0.95, 8.09, 4.24], [5.53, 0.07, 8.34], [10.09, 0.01, 1.62], [1.64, 0.47, 0.58], [2.0, 5.71, 5.24], [7.88, 3.9, 7.65], [3.08, 10.35, 9.62], [9.47, 3.86, 3.35], [5.26, 7.9, 5.87], [6.82, 9.06, 7.21], [0.33, 1.78, 4.52], [4.71, 8.33, 1.94], [5.09, 4.27, 8.64], [4.49, 2.57, 1.86], [1.01, 4.11, 3.52], [0.75, 6.84, 6.93], [4.2, 4.88, 6.23], [10.64, 4.04, 6.24], [2.83, 0.71, 5.04], [2.39, 4.08, 1.19], [3.44, 8.24, 10.47], [8.93, 2.56, 1.2], [7.55, 9.69, 5.05], [8.16, 4.85, 5.51], [8.96, 7.98, 3.74], [7.12, 1.15, 6.76], [0.5, 9.37, 10.35], [3.73, 0.1, 1.82], [7.89, 0.5, 0.48], [2.83, 8.19, 6.13], [7.75, 9.79, 2.45], [1.23, 1.74, 6.86], [7.48, 7.37, 1.31], [2.47, 2.06, 3.04], [2.36, 3.19, 5.35], [6.18, 3.39, 5.97], [0.98, 10.04, 5.82], [6.4, 7.91, 3.64], [7.75, 7.24, 5.73], [5.96, 5.68, 4.82], [9.77, 8.58, 6.23], [3.5, 6.34, 1.29], [9.24, 6.34, 10.44], [7.47, 7.66, 9.28], [2.11, 4.51, 7.46], [2.96, 10.38, 7.24], [10.66, 4.41, 0.86], [6.23, 1.05, 2.02], [10.14, 1.1, 10.28], [9.9, 10.05, 4.1], [9.06, 3.71, 9.78], [5.04, 4.51, 0.53]], "Hf": [[4.21, 1.95, 10.2], [4.06, 2.12, 7.17], [1.1, 6.73, 0.03], [8.53, 10.38, 8.65], [1.29, 2.74, 9.64], [5.9, 9.63, 10.72], [6.84, 3.46, 3.16], [3.79, 4.49, 3.46]]}}, "density": {"method": "The volume that VASP's r²SCAN gave after the learned potential's quench.", "known_error": "Against 31 measured amorphous metals it was 3% high on average, and its root-mean-square error in a change was 9%.", "g_per_cm3": 8.44}}